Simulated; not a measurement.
{"material": "amorphous Sn₅₀Ga₂₁Al₁₅Zn₁₄ oxide", "family": "amorphous oxide semiconductors", "design": {"base": "Sn", "second": "Zn", "second_percent": 14, "third": "Al", "third_percent": 15, "fourth": "Ga", "fourth_percent": 21}, "nominal_atomic_percent": {"Al": 5.6, "Ga": 7.84, "O": 62.69, "Sn": 18.66, "Zn": 5.22}, "method": "One cell of this glass, which learned potentials quenched from the melt and DFT then relaxed. One cell's values scatter about the glass's. Springs kept the hot anions from pairing. So fast a quench leaves more disorder than a real glass has, and the composition may really crystallise or unmix. VASP then calculated the cells in r²SCAN+rVV10 at one k-point, without spin. A cell counts as relaxed if no force is over 0.15 eV/Å. A learned potential proposes how the ions follow a strain or a field, and directions in which it slides are pinned. That can leave one cell's modulus a fifth too high. The moduli are Voigt's averages, an upper bound. Neighbours are counted within 1.32 times the cation's usual distance to its three nearest anions, and their means are over the cations. The mean bond length averages each kind of bond's median. The formation energy is from the elements' crystals and molecules, whose runs had their own cutoff and k-meshes, with no correction. The electrons' responses are plain r²SCAN's. The spectrum is of independent electrons on a finer mesh, with the empty bands raised by HSE06's shift. Tauc's line is fitted where α is 30,000 to 200,000 per cm, and no gap is given where it ends well below the cells' lowest transitions. The index is at 633 nm, from ε∞ in a finite field, with that spectrum's dispersion.", "check_against_measurements": {"summary": "Against measurements on dense films and bulk glasses of oxides and oxynitrides, this method's mean error, and its root-mean-square error in a change, were: density 1% low and 5% (45 cases); Young's modulus 18% low and 21% (29 cases); index 1% high and 3% (34 cases); dielectric constant κ 3% low and 37% (76 cases); Tauc gap 13% low and 23% (31 cases, and 1 with no value). Over amorphous materials of all sorts, they were 1% high and 2% for 50 bond lengths, and 1% high and 13% for 53 coordination numbers. No formation energy or thermal conductivity was compared.", "properties": {"density": {"bar": "met", "least_change_taken_as_resolved": "12%"}, "Young's modulus": {"bar": "missed, with an error in a change of 21% (23% among films), against a bar of 11% and 64% for predicting no change", "least_change_taken_as_resolved": "26%"}, "refractive index": {"bar": "missed, with an error in a change of 4.1% among films, against a bar of 3.5% and 19% for predicting no change", "least_change_taken_as_resolved": "7%"}, "dielectric constant κ": {"bar": "missed, with an error in a change of 37% (45% among films), against a bar of 15% and 90% for predicting no change", "least_change_taken_as_resolved": "57%"}, "mean bond length": {"bar": "missed, with an error in a change of 2.7% among films, against a bar of 2% and 22% for predicting no change", "least_change_taken_as_resolved": "4%"}, "mean coordination number": {"bar": "missed, with an error in a change of 13% (15% among films), against a bar of 10% and 69% for predicting no change", "least_change_taken_as_resolved": "17%"}}}, "atoms_in_the_cell": {"Al": 6, "Ga": 8, "O": 64, "Sn": 19, "Zn": 5}, "density_g_per_cm3": 5.597, "mean_coordination": 5.105, "mean_bond_length_angstrom": 1.983, "formation_energy_ev_per_atom": -1.986, "failures": ["It gave no elastic constants. They came out unstable, which this method's noise can cause."], "structure_from_the_learned_potential": {"cubic_cell_side_angstrom": 10.889, "positions_angstrom": {"Al": [[2.821, 9.297, 6.338], [6.648, 10.562, 3.762], [5.682, 6.33, 6.378], [9.432, 6.084, 4.865], [8.003, 2.34, 6.537], [1.211, 5.256, 1.067]], "Ga": [[9.406, 8.638, 2.391], [9.275, 1.062, 2.696], [7.814, 7.445, 10.635], [8.308, 5.288, 8.015], [5.787, 3.419, 7.743], [0.933, 2.325, 9.986], [2.149, 0.87, 1.488], [5.682, 8.826, 1.159]], "O": [[4.496, 4.582, 0.865], [6.989, 7.539, 1.598], [9.837, 2.715, 2.199], [9.009, 3.79, 7.058], [0.417, 3.001, 4.971], [5.236, 3.532, 9.453], [6.368, 6.152, 10.285], [4.068, 5.693, 6.402], [10.201, 0.364, 4.198], [2.459, 10.263, 7.795], [8.219, 9.312, 7.275], [4.153, 8.095, 0.411], [5.628, 10.668, 0.792], [10.464, 5.206, 1.662], [6.507, 7.767, 5.593], [6.828, 2.792, 5.314], [6.559, 2.13, 0.28], [0.724, 0.911, 0.19], [9.031, 6.37, 6.551], [5.027, 0.523, 3.562], [8.168, 9.475, 3.714], [3.206, 7.906, 8.485], [0.341, 8.396, 2.662], [2.117, 7.681, 6.159], [1.406, 4.389, 7.453], [8.581, 0.446, 10.047], [3.453, 5.513, 9.212], [4.504, 2.525, 6.881], [6.593, 5.03, 7.313], [7.41, 1.093, 2.89], [1.841, 9.891, 4.911], [1.894, 4.616, 2.602], [6.94, 10.744, 5.527], [8.714, 6.806, 9.059], [10.451, 2.589, 8.908], [0.275, 5.993, 4.569], [9.284, 1.211, 6.473], [6.622, 8.846, 10.233], [0.647, 7.151, 8.25], [5.216, 3.126, 3.204], [5.698, 7.536, 7.861], [2.638, 2.161, 9.183], [5.652, 9.063, 3.115], [3.117, 1.209, 5.352], [1.834, 6.701, 0.46], [5.559, 10.673, 8.324], [2.844, 7.827, 3.371], [3.591, 2.045, 1.024], [4.431, 9.548, 5.83], [9.666, 10.481, 1.701], [7.138, 2.169, 8.052], [1.027, 1.38, 6.838], [8.84, 7.089, 3.547], [6.214, 5.691, 4.375], [1.517, 3.891, 10.833], [8.991, 4.462, 4.255], [9.314, 8.332, 0.475], [2.875, 10.166, 2.002], [8.244, 4.142, 10.024], [7.398, 4.426, 1.821], [10.534, 9.561, 8.791], [1.231, 9.311, 10.877], [10.348, 8.714, 5.775], [1.524, 1.747, 2.934]], "Sn": [[6.388, 4.23, 0.089], [4.722, 7.121, 9.591], [1.083, 7.904, 4.451], [10.169, 10.168, 10.717], [6.14, 9.34, 6.892], [9.708, 7.948, 7.643], [1.539, 8.807, 9.012], [7.058, 4.008, 3.747], [5.456, 1.515, 1.84], [9.011, 10.297, 5.589], [0.041, 4.082, 3.358], [6.879, 7.491, 3.642], [0.002, 3.099, 6.968], [2.976, 1.34, 7.366], [1.193, 1.006, 4.728], [2.431, 6.073, 7.441], [6.633, 0.027, 9.944], [3.444, 3.747, 10.25], [2.235, 8.303, 1.505]], "Zn": [[3.612, 3.932, 2.531], [4.907, 1.971, 4.967], [3.78, 9.734, 3.791], [8.595, 2.308, 9.359], [9.142, 4.074, 0.924]]}}, "structure_relaxed_by_dft": {"cubic_cell_side_angstrom": 10.867, "positions_angstrom": {"Al": [[2.814, 9.263, 6.328], [6.632, 10.55, 3.76], [5.685, 6.309, 6.361], [9.409, 6.061, 4.863], [7.982, 2.315, 6.534], [1.201, 5.26, 1.054]], "Ga": [[9.382, 8.625, 2.382], [9.267, 1.072, 2.688], [7.803, 7.442, 10.61], [8.299, 5.259, 8.033], [5.77, 3.412, 7.721], [0.931, 2.324, 9.967], [2.145, 0.873, 1.481], [5.669, 8.827, 1.151]], "O": [[4.487, 4.597, 0.864], [6.992, 7.534, 1.593], [9.828, 2.723, 2.175], [8.983, 3.764, 7.042], [0.405, 2.985, 4.962], [5.232, 3.518, 9.442], [6.357, 6.151, 10.265], [4.068, 5.67, 6.386], [10.183, 0.358, 4.193], [2.447, 10.226, 7.783], [8.195, 9.29, 7.274], [4.144, 8.071, 0.415], [5.583, 10.671, 0.769], [10.436, 5.221, 1.659], [6.495, 7.755, 5.58], [6.814, 2.776, 5.31], [6.567, 2.135, 0.279], [0.713, 0.908, 0.196], [9.018, 6.341, 6.546], [5.018, 0.526, 3.552], [8.148, 9.463, 3.711], [3.204, 7.894, 8.462], [0.345, 8.377, 2.65], [2.114, 7.649, 6.144], [1.405, 4.366, 7.432], [8.556, 0.432, 10.018], [3.448, 5.496, 9.186], [4.473, 2.536, 6.862], [6.586, 5.021, 7.306], [7.395, 1.105, 2.888], [1.829, 9.857, 4.904], [1.881, 4.613, 2.588], [6.923, 10.73, 5.524], [8.707, 6.799, 9.05], [10.422, 2.598, 8.896], [0.275, 5.97, 4.559], [9.27, 1.193, 6.475], [6.617, 8.861, 10.208], [0.644, 7.117, 8.238], [5.206, 3.128, 3.196], [5.695, 7.516, 7.845], [2.64, 2.148, 9.168], [5.642, 9.053, 3.106], [3.112, 1.186, 5.338], [1.835, 6.699, 0.433], [5.495, 10.655, 8.307], [2.844, 7.797, 3.36], [3.587, 2.066, 1.022], [4.422, 9.529, 5.819], [9.644, 10.465, 1.695], [7.111, 2.135, 8.048], [1.033, 1.367, 6.837], [8.823, 7.078, 3.554], [6.212, 5.674, 4.381], [1.507, 3.898, 10.802], [8.974, 4.444, 4.246], [9.309, 8.32, 0.466], [2.883, 10.148, 1.99], [8.225, 4.154, 9.979], [7.394, 4.42, 1.818], [10.514, 9.541, 8.763], [1.228, 9.296, 10.857], [10.324, 8.687, 5.763], [1.527, 1.749, 2.936]], "Sn": [[6.374, 4.239, 0.093], [4.71, 7.107, 9.569], [1.08, 7.877, 4.438], [10.148, 10.15, 10.691], [6.124, 9.32, 6.886], [9.69, 7.925, 7.629], [1.532, 8.771, 9.0], [7.046, 3.99, 3.739], [5.452, 1.523, 1.837], [8.992, 10.27, 5.584], [0.041, 4.079, 3.35], [6.861, 7.476, 3.634], [10.864, 3.076, 6.955], [2.988, 1.309, 7.358], [1.192, 0.999, 4.725], [2.429, 6.047, 7.42], [6.598, 0.063, 9.907], [3.439, 3.742, 10.231], [2.234, 8.288, 1.5]], "Zn": [[3.591, 3.91, 2.509], [4.9, 1.958, 4.968], [3.77, 9.723, 3.786], [8.579, 2.296, 9.355], [9.135, 4.087, 0.897]]}}, "run_times": ["melt and quench on the learned potential PET-MAD-S 1.6 (with VASP's single points, to correct its pressure), 6 runs (99 to 102 atoms): 2,522 to 4,153 s each on 16 vCPUs (AMD EPYC).", "r²SCAN+rVV10 relaxation in VASP, 6 runs (99 to 102 atoms): 595 to 985 s each on 16 vCPUs (AMD EPYC, Intel Xeon).", "r²SCAN response to a field in VASP, 4 runs (99 to 102 atoms): 2,316 to 3,620 s each on 16 vCPUs (AMD EPYC).", "r²SCAN+rVV10 force constants in VASP, 4 runs (99 to 102 atoms): 1,179 to 1,934 s each on 16 vCPUs (AMD EPYC, Intel Xeon).", "r²SCAN+rVV10 elastic constants in VASP, 5 runs (99 to 102 atoms): 1,806 to 2,756 s each on 16 vCPUs (AMD EPYC, Intel Xeon).", "HSE06 levels in VASP, 4 runs (99 to 102 atoms): 210 to 358 s each on 16 vCPUs (AMD EPYC, Intel Xeon).", "r²SCAN optical spectrum in VASP, 4 runs (99 to 102 atoms): 1,379 to 2,360 s each on 16 vCPUs (AMD EPYC, Intel Xeon).", "r²SCAN+rVV10 elastic constants in VASP, with no result: 3,206 s on 16 vCPUs (Intel Xeon)."]}